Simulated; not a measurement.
{"formula": "Ba2Sr5Ca2", "space_group": "C2/m", "property": "a calculation that gave no result", "of": {"calculation": "the analysis of the Fermi level", "settings": {"has_empty_d": true}}, "method": {"name": "the analysis of the Fermi level, for the crystal as relaxed in r²SCAN", "program": "dft"}, "caution": "The crystal's structure or ground state is in some doubt; see the notes after the results.", "structure": {"cell": {"a": 20.107, "b": 4.174, "c": 12.422, "beta": 102.39}, "sites": [["Ba", "4i", 0.4949, 0, 0.3162], ["Sr", "2a", 0, 0, 0], ["Sr", "4i", 0.1677, 0, 0.5552], ["Sr", "4i", 0.1763, 0, 0.2221], ["Ca", "4i", 0.1768, 0, 0.8921]], "relaxed_in": "r²SCAN", "starting_structure": "a calculated one from the Alexandria database"}, "ground_state": {"method": "r²SCAN", "program": "dft", "energy_above_hull_meV_per_atom": 61, "magnetic_order": "antiferromagnetic"}, "notes_on_the_results": {"notes": ["The DFT code has no result, since this run didn't finish.", "The remaining notes are on the crystal's structure and ground state.", "Only some starts reach its moments, and DFT often gives such a metal moments that the real one lacks, so this one's may not be real."]}, "run_times": {"this_calculation": ["r²SCAN single point with density of states (18 atoms, 9×9×9 k-mesh, 16×16×16 k-mesh for the density of states, spin-polarised): 85 min on 32 vCPUs (AMD EPYC).", "r²SCAN single point with density of states, with its SCF unconverged, 3 runs (18 atoms, 16×16×16 k-mesh for the density of states, spin-polarised): from 60 min (9×9×9 k-mesh) to 3.1 h (13×13×13 k-mesh) on 32 vCPUs (AMD EPYC), summing to 6.3 h.", "r²SCAN single point with density of states, out of memory, 2 runs (18 atoms, 16×16×16 k-mesh for the density of states, spin-polarised): 5 s (9×9×9 k-mesh) and 9 s (13×13×13 k-mesh) on 32 vCPUs.", "r²SCAN single point with density of states, out of memory (18 atoms, 13×13×13 k-mesh, 16×16×16 k-mesh for the density of states, spin-polarised): 32 s on 16 vCPUs (AMD EPYC).", "Together these used 247 vCPU-hours."]}}